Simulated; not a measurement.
{"formula": "GdIrCu", "space_group": "Imma", "property": "optical response and colour of a metal", "method": {"name": "r²SCAN", "program": "dft", "known_error": "In our tests on 21 metals, its reflectance near 633 nm missed the measured one by 4 percentage points in the median, but by 19 to 28 in copper, TiN and AuAl₂, and in an earlier test by 38 in VN."}, "notes": ["The spectrum is that of independent particles, without local fields or spin–orbit coupling. The free electrons' damping isn't calculated, but taken as 0.1 eV. The transitions between bands are smeared by 0.1 eV, and their lifetimes, which would smooth peaks and dips, are left out.", "A reflectance is a flat surface's at normal incidence, and the colour is that of its mirror reflection in daylight. They and ε are means over polarisations. The film is free-standing and has that mean ε, and the sunlight is AM1.5G. The sphere is far smaller than the wavelength, and a value for a range is a mean over photon energy.", "r²SCAN puts the filled d bands of Cu too high, so any transitions from them begin too low, in a true metal by some tenths of an eV. These are the figures of the magnetic order that is given, and can change much with that order. The plasma energy and colour can be far off if the moments are false. r²SCAN misplaces the f levels of Gd, so the transitions from or to them are unreliable.", "The lowest plasmon is taken as the first energy at which ε₁ rises through zero with an ε₂ under 2, or under 5 if that zero is sharp. The strongest peak of energy loss can lie far higher. Over 8 eV ε₁ often grazes zero, so the plasmon can be many eV wide, and another zero could have counted. Its energy hasn't been tested against measurement.", "The remaining notes are on the crystal's structure and ground state.", "r²SCAN can choose the wrong magnetic order in a metal."], "caution": "The crystal's structure or ground state is in some doubt; see the notes after the results.", "values": {"unscreened_plasma_energy_of_free_electrons_eV": 3.62, "least_unscreened_plasma_energy_over_polarisations_eV": 3.45, "polarisation_of_plasmon_and_onset": "none, as they are those of the mean ε", "lowest_plasmon_eV": 13.47, "interband_onset_eV": null, "reflectance_percent": {"450 nm": 55, "550 nm": 56, "633 nm": 57, "650 nm": 57}, "permittivity_at_633_nm": {"ε1": 0.45, "ε2": 26}, "interband_ε2": {"0.5 eV": 48, "0.75 eV": 48, "1 eV": 42, "1.25 eV": 36, "1.5 eV": 30, "2 eV": 25, "3 eV": 15, "5 eV": 8.1}, "colour_CIELAB": {"L*": 80, "a*": 0, "b*": 1, "C*": 1}, "sunlight_absorbed_by_an_opaque_piece_percent": 41, "daylight_through_a_10_nm_film_percent": 19, "width_of_hyperbolic_range_eV": 0.0, "absorption_of_a_small_sphere_in_water_um2_per_um3": {"400 to 700 nm": 13, "700 to 1350 nm": 4.3}, "mean_interband_ε2_from_800_to_2500_nm": 41}, "structure": {"cell": {"a": 4.963, "b": 5.546, "c": 7.491}, "sites": [["Gd", "4e", 0, 0.25, 0.6243], ["Ir", "4a", 0, 0, 0], ["Cu", "4c", 0.25, 0.25, 0.25]], "relaxed_in": "r²SCAN", "starting_structure": "a calculated one, made by putting other elements into a structure from the Materials Project or the Crystallography Open Database and relaxing it with the learned potential PET-OMat"}, "ground_state": {"method": "r²SCAN", "program": "dft", "energy_above_hull_meV_per_atom": 0, "magnetic_order": "ferromagnetic", "kind_of_order_is_decided_in_this_method": false}, "notes_on_the_results": {"notes": ["The free electrons' plasma energy is 3.62 eV (3.7 along a, 3.7 along b and 3.4 along c). The mean ε₁ first rises through zero at 0.58 eV, but with an ε₂ of 54 that is too damped to count as a plasmon. The lowest zero that is sharp, or has little loss, is the plasmon at 13.47 eV.", "The mean ε₂ of the transitions between bands is already over 1 at 0.3 eV, the lowest energy that is looked at, so no onset is given. A clear window, in which it stays under 1 just above the plasmon, is looked for only where the plasmon lies under 5 eV.", "At 633 nm, by axis, ε is 6.2 + 31i along a, 0.89 + 16i along b and −5.8 + 32i along c. Depending on the polarisation, it reflects 58% along a, 49% along b and 64% along c, a contrast of 15 points.", "The absorption of a small sphere of it in water has no strong, clear peak between 0.5 and 5 eV, but rises to 64 μm² per μm³ by 5 eV. The sphere's plasmon needs ε₁ near −3.5 and a small ε₂.", "From 0.81 eV to 3.18 eV, ε₁ is negative for one polarisation and positive for another, and that is the widest of several such stretches. But to count as hyperbolic it has to be larger in size than ε₂ in both, and no such range is 0.05 eV wide. Within that stretch it comes nearest at 1.64 eV, where ε is 7.9 + 26i along a, −6.2 + 21i along b and 0.88 + 36i along c.", "The remaining notes are on the crystal's structure and ground state.", "The magnetic order is undecided, since the lowest states are too close to rank with confidence."]}, "run_times": {"this_property": ["r²SCAN single point with independent-particle optics (6 atoms, 1,008 k-points, 252-point k-mesh for the optics, 129 bands, k·p interpolation between the k-points, spin-polarised): 52 s on 16 vCPUs (Intel Xeon)."]}}